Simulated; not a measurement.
{"series": "Binding of C₃H₃N₂⁻, to give M(I) with 1 × imidazole, at a net charge of 0", "what_changes": "the element M", "about": "These values are gathered from the members' own records, and the series may have further members that aren't given here. A pair of members is compared in the methods that have both. The methods disagree on it if two put it in opposite orders, each by more than any stated margin, and it's otherwise too close to tell if one is within that margin. Signs are counted likewise. A percentage is null where the mean size is within the margin. Agreement between methods doesn't show that they're right.", "quantities": [{"quantity": "log₁₀ K of binding, with 12 outer waters", "methods_and_checks": ["Single points in def2-TZVPD and SMD water, with any CCSD(T) in a local approximation (DLPNO) and near its basis limit, on B3LYP-D4's structures and vibrations of the lowest forms that a learned potential proposed, at 25 °C. Any CCSD(T) has ωB97M-V's outer waters. All methods share their arrangements, which scatter by about 6 kJ/mol a solute, so small differences between members may be chance. Against 553 binding constants that were measured, or follow from measured constants, ωB97M-V's values with 12 outer waters were 2.5 powers of ten off on average (50% of their mean size), with a mean error of +1.8. The other methods' average misses were: PBE0-D3(BJ) 3.3, r²SCAN-D4 2.9, CCSD(T) 2.5 (on 131). Between like-charged cases that differ only in the ion or the ligand, the 2741 changes were off by 67% of their measured mean size, and 92% of the 1754 of a power of ten or more had the right sign. Within one oxidation state, the 2708 changes were off by 67% of their measured mean size, and 92% of the 1736 of a power of ten or more had the right sign. The check of ωB97M-V, whose marks were 2 powers of ten, 50% and 85%, was missed."], "members": [{"member": "Cu", "note": "[Cu(H₂O)₄]⁺ + C₃H₃N₂⁻ ⇌ [Cu(C₃H₄N₂)(OH)] + 3 H₂O.", "ωB97M-V": 11.6, "PBE0-D3(BJ)": 13.2, "r²SCAN-D4": 14.2, "CCSD(T)": 16.6}, {"member": "Ag", "note": "[Ag(H₂O)₄]⁺ + C₃H₃N₂⁻ ⇌ [Ag(C₃H₄N₂)(OH)] + 3 H₂O. Its record lists a doubt.", "ωB97M-V": 5.9, "PBE0-D3(BJ)": 8.5, "r²SCAN-D4": 8.5}, {"member": "Au", "note": "[Au(H₂O)₂]⁺ + C₃H₃N₂⁻ ⇌ [Au(C₃H₄N₂)(OH)] + H₂O.", "ωB97M-V": 20.2, "PBE0-D3(BJ)": 19.3, "r²SCAN-D4": 20.2, "CCSD(T)": 22.8}], "agreement": {"margin": 0.5, "all methods": {"on_each_member's_sign": {"agree": 3, "disagree": 0}, "on_each_pair's_order": {"agree": 3, "disagree": 0}}, "PBE0-D3(BJ) against ωB97M-V": {"on_each_member's_sign": {"agree": 3, "disagree": 0}, "on_each_pair's_order": {"agree": 3, "disagree": 0}, "mean_difference": 1.1, "mean_absolute_difference_as_percent_of_the_mean_size": 13.5, "mean_absolute_difference_in_changes_between_members_as_percent_of_their_mean_size": 24.5}, "r²SCAN-D4 against ωB97M-V": {"on_each_member's_sign": {"agree": 3, "disagree": 0}, "on_each_pair's_order": {"agree": 3, "disagree": 0}, "mean_difference": 1.73, "mean_absolute_difference_as_percent_of_the_mean_size": 13.8, "mean_absolute_difference_in_changes_between_members_as_percent_of_their_mean_size": 18.2}, "CCSD(T) against ωB97M-V": {"on_each_member's_sign": {"agree": 2, "disagree": 0}, "on_each_pair's_order": {"agree": 1, "disagree": 0}, "mean_difference": 3.8, "mean_absolute_difference_as_percent_of_the_mean_size": 23.9, "mean_absolute_difference_in_changes_between_members_as_percent_of_their_mean_size": 27.9}}}, {"quantity": "log₁₀ K of binding, with no outer waters", "methods_and_checks": ["Single points in def2-TZVPD and SMD water, with any CCSD(T) in a local approximation (DLPNO) and near its basis limit, on B3LYP-D4's structures and vibrations of the lowest forms that a learned potential proposed, at 25 °C. Each species' form was chosen by ωB97M-V, allowing for outer waters, and so needn't be its lowest without them, or in another method. Against 553 binding constants that were measured, or follow from measured constants, ωB97M-V's values with no outer waters were 9.3 powers of ten off on average (185% of their mean size), with a mean error of +9.3. The other methods' average misses were: PBE0-D3(BJ) 10.0, r²SCAN-D4 10.1, LC-ωPBE-D3(BJ) 10.4, CCSD(T) 9.1 (on 188). Between like-charged cases that differ only in the ion or the ligand, the 2741 changes were off by 121% of their measured mean size, and 93% of the 1754 of a power of ten or more had the right sign. Within one oxidation state, the 2708 changes were off by 120% of their measured mean size, and 93% of the 1736 of a power of ten or more had the right sign. The check of ωB97M-V, whose marks were 2 powers of ten, 50% and 85%, was missed."], "members": [{"member": "Cu", "note": "[Cu(H₂O)₄]⁺ + C₃H₃N₂⁻ ⇌ [Cu(C₃H₄N₂)(OH)] + 3 H₂O.", "ωB97M-V": 18.1, "PBE0-D3(BJ)": 20.1, "r²SCAN-D4": 21.6, "LC-ωPBE-D3(BJ)": 22.1, "CCSD(T)": 23.1}, {"member": "Ag", "note": "[Ag(H₂O)₅]⁺ + C₃H₃N₂⁻ ⇌ [Ag(C₃H₄N₂)(OH)] + 4 H₂O. Its record lists a doubt.", "ωB97M-V": 13.9, "PBE0-D3(BJ)": 16.9, "r²SCAN-D4": 16.8, "LC-ωPBE-D3(BJ)": 18.0, "CCSD(T)": 17.6}, {"member": "Au", "note": "[Au(H₂O)₂]⁺ + C₃H₃N₂⁻ ⇌ [Au(C₃H₄N₂)(OH)] + H₂O.", "ωB97M-V": 27.0, "PBE0-D3(BJ)": 30.1, "r²SCAN-D4": 30.9, "LC-ωPBE-D3(BJ)": 29.8, "CCSD(T)": 29.6}], "agreement": {"margin": 0.5, "all methods": {"on_each_member's_sign": {"agree": 3, "disagree": 0}, "on_each_pair's_order": {"agree": 3, "disagree": 0}}, "PBE0-D3(BJ) against ωB97M-V": {"on_each_member's_sign": {"agree": 3, "disagree": 0}, "on_each_pair's_order": {"agree": 3, "disagree": 0}, "mean_difference": 2.7, "mean_absolute_difference_as_percent_of_the_mean_size": 13.7, "mean_absolute_difference_in_changes_between_members_as_percent_of_their_mean_size": 8.4}, "r²SCAN-D4 against ωB97M-V": {"on_each_member's_sign": {"agree": 3, "disagree": 0}, "on_each_pair's_order": {"agree": 3, "disagree": 0}, "mean_difference": 3.43, "mean_absolute_difference_as_percent_of_the_mean_size": 17.5, "mean_absolute_difference_in_changes_between_members_as_percent_of_their_mean_size": 7.6}, "LC-ωPBE-D3(BJ) against ωB97M-V": {"on_each_member's_sign": {"agree": 3, "disagree": 0}, "on_each_pair's_order": {"agree": 3, "disagree": 0}, "mean_difference": 3.63, "mean_absolute_difference_as_percent_of_the_mean_size": 18.5, "mean_absolute_difference_in_changes_between_members_as_percent_of_their_mean_size": 9.9}, "CCSD(T) against ωB97M-V": {"on_each_member's_sign": {"agree": 3, "disagree": 0}, "on_each_pair's_order": {"agree": 3, "disagree": 0}, "mean_difference": 3.77, "mean_absolute_difference_as_percent_of_the_mean_size": 19.2, "mean_absolute_difference_in_changes_between_members_as_percent_of_their_mean_size": 18.3}}}, {"quantity": "the product's shortest bond from the centre to that ligand, in Å", "methods_and_checks": ["B3LYP-D4 in C-PCM water, with no outer waters. Each species' form was chosen by ωB97M-V, allowing for outer waters, and so needn't be its lowest without them, or in another method."], "members": [{"member": "Cu", "note": "In [Cu(C₃H₄N₂)(OH)].", "B3LYP-D4": 1.888}, {"member": "Ag", "note": "In [Ag(C₃H₄N₂)(OH)].", "B3LYP-D4": 2.095}, {"member": "Au", "note": "In [Au(C₃H₄N₂)(OH)].", "B3LYP-D4": 2.03}]}]}